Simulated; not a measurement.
{"formula": "Na14Mg2Te9", "space_group": "P-3", "property": "point defect", "of": {"defect": "Mg vacancy"}, "method": {"name": "HSE06 supercell at one k-point, with the atoms held where r²SCAN+rVV10 left them after a search in PBEsol, and corrected for its size", "program": "VASP 6.6.1, with our DFT code for the band gap and the permittivities, and pydefect 0.10.1 for the correction", "known_error": "This sort of defect wasn't checked systematically, but donors' levels deeper than 0.1 eV were 0.3 eV from measured ones on average, and anion vacancies' 0.5 eV; it binds localised holes less deeply than our study in r²SCAN, by up to 2 eV in the widest gaps."}, "notes": ["Charges from +4 to −2 were calculated, in a supercell of 75 atoms whose images lie 15.1 Å apart. There, at one mean-value k-point, away from Γ, VASP relaxed 43 defect structures with PBEsol, and then, with r²SCAN+rVV10, the best at each charge that the defect held. A relaxation stops, often at its first step in the second functional, once it is predicted to gain under 4 meV more in the first or 8 meV in the second, and that gain is counted. One that runs out of steps may have up to 50 meV left. The size correction (after Kumagai and Oba) uses a static permittivity of 6.5 to 6.7 by axis.", "The remaining notes are on the crystal's structure and ground state.", "The gap in r²SCAN+rVV10 is typically 20 to 30% too narrow, by our tests.", "With spin–orbit coupling a gap in r²SCAN+rVV10 is usually too narrow, so it needn't be nearer the real one than the gap without."], "caution": "Some of these results are doubtful; see the notes after them.", "structure": {"cell": {"a": 8.786, "c": 12.303}, "sites": [["Na", "2c", 0, 0, 0.251], ["Na", "6g", 0.0241, 0.3498, 0.0891], ["Na", "6g", 0.0538, 0.682, 0.4078], ["Mg", "2d", "1/3", "2/3", 0.7422], ["Te", "1a", 0, 0, 0], ["Te", "2d", "1/3", "2/3", 0.9715], ["Te", "6g", 0.0465, 0.6938, 0.6629]], "relaxed_in": "r²SCAN+rVV10", "starting_structure": "a calculated one from the Alexandria database"}, "values": {"stable_charges": null, "transition_levels": null}, "ground_state": {"method": "r²SCAN+rVV10", "program": "our DFT code", "energy_above_hull_meV_per_atom": 7, "magnetic_order": "none"}, "notes_on_the_results": {"notes": ["VASP then ran HSE06 on seven of the defect's structures and on the perfect cell, with the atoms held. Those are the states that were stable in r²SCAN or might become so, and the hybrid hasn't tested any other charge. The valence-band top is the perfect cell's highest level, moved by r²SCAN's step from its k-point to the true top, and the gap of 3.0 eV is HSE06's by our DFT code. These values leave out spin–orbit coupling, which narrows the ground state's gap by 0.23 eV.", "Its levels in HSE06 aren't settled, since not every run finished soundly.", "Counting from the valence-band top, the study from r²SCAN+rVV10's energies, in the same gap, has (+2/−1) unsettled at 0.63 eV; (−1/−2) at 1.87 eV. That study's energy at a charge of −1 isn't plain r²SCAN's, whose self-interaction tends to spread a carrier. The trapped hole's energy is taken from its orbital, as calculated in the same structure without that carrier.", "These further numbers aren't settled. By HSE06's own states, at +3, +2, +1, 0, −1 and −2, (+2/0) lies 0.71 eV above the valence-band top, the metastable (−1/−2) lies 1.26 eV above the valence-band top and (0/−2) lies 1.32 eV above the valence-band top.", "The remaining notes are on the crystal's structure and ground state.", "The ground state's band edges weren't searched for again with spin–orbit coupling, so its gap with that may be too wide."]}, "run_times": {"this_property": ["Our DFT code, r²SCAN single point (25 atoms, 18 k-points): 22 s on 4 vCPUs (Intel Xeon).", "Our DFT code, r²SCAN single point (25 atoms, 48 k-points): 14 s on 16 vCPUs (Intel Xeon).", "Our DFT code, r²SCAN single point with band energies, 3 runs (25 atoms): from 15 s (24 k-points, bands at 4 k-points) to 28 s (18 k-points, bands at 37 k-points) on 16 vCPUs (Intel Xeon), summing to 67 s.", "Our DFT code, HSE06 single point with band energies (25 atoms, 18 k-points, bands at 2 k-points): 3.5 min on 32 vCPUs (Intel Xeon).", "Our DFT code, r²SCAN DFPT Γ-point phonons, permittivity and Born charges with their ground state (25 atoms, 18 k-points, further k-points of its own for the field's response): 3.1 min on 16 vCPUs (Intel Xeon).", "pydefect, finite-size charge corrections, 53 runs: 1 to 5 s each on 4 vCPUs, summing to 2.0 min.", "Its runs, timed or not, include those on the perfect crystal, and the semilocal search for the defect's structures."]}}